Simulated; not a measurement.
{"formula": "GdIr2", "space_group": "Fd-3m", "property": "relaxed structure and ground state", "method": {"name": "revPBE+D3", "program": "dft", "in_general": "The crystal is relaxed with density functional theory in a plane-wave PAW code, using revPBE+D3, with spin. That is revPBE, a GGA functional, with the D3(BJ) correction for dispersion forces. DFT starts from a learned potential's guess (PET-MAD or PET-OMat) where that lies near the starting structure, and from the starting structure too where the guess goes far. A few collinear magnetic orders are tried wherever a moment survives, and the relaxation keeps the starting symmetry unless such an order lowers it. All this is at 0 K, for perfectly ordered crystals, without zero-point energy, spin–orbit coupling or a Hubbard U."}, "values": {"volume_Å3_per_atom": 17.57, "density_g_per_cm3": 17.07, "formation_energy_eV_per_atom": -0.781, "band_gap_eV": 0.0, "magnetic_order": "ferromagnetic", "net_spin_moment_μB_per_formula_unit": 7.02, "largest_atomic_spin_moment_μB": 6.98}, "structure": {"origin_choice": 2, "cell": {"a": 7.499}, "sites": [["Gd", "8a", 0.125, 0.125, 0.125], ["Ir", "16d", 0.5, 0.5, 0.5]], "relaxed_in": "revPBE+D3", "starting_structure": "a measured one from the Crystallography Open Database", "before_relaxation": {"space_group": "Fd-3m", "origin_choice": 2, "cell": {"a": 7.55}, "sites": [["Gd", "8a", 0.125, 0.125, 0.125], ["Ir", "16d", 0.5, 0.5, 0.5]]}}, "measured": ["Measured at an unlisted temperature: a = 7.550 Å (Compton and Matthias, Acta Crystallographica 12, 651, 1959; COD 2310173). The relaxed volume is 2.0% smaller."], "notes_on_the_results": {"notes": ["Relaxed GdIr₂: space group Fd-3m, 6 atoms in the primitive cell, 17.57 Å³ per atom, 17.07 g/cm³", "Neighbours: Gd has 12 Ir at 3.11 Å and 4 Gd at 3.25 Å. Ir has 6 Ir at 2.65 Å and 6 Gd at 3.11 Å [icosahedron].", "Formation energy: −0.781 eV per atom, from hcp Gd (space group P6_3/mmc, antiferromagnetic in revPBE+D3, unlike the real metal) and fcc Ir (space group Fm-3m).", "Magnetism: ferromagnetic, with a net moment of 7.02 μB per formula unit (μ₀M = 1.552 T). The moments within atomic spheres, whose radii are about 0.4 of each atom's shortest bond and so grow with it, are Gd 6.98, Ir −0.04 μB.", "This is the lowest state found from five collinear starts. On the structure relaxed from parallel spins, rougher runs with fewer k-points give the states these energies in meV per Gd, by the share of Gd–Gd pairs that are opposed: parallel, 0; 3/4 at 3.25 Å, +6.4; 1/4 at 3.25 Å, +8.1; half at 3.25 Å, +8.6; all at 3.25 Å, +9.7. With the full k-points, and relaxed only where that promised a gain, the best other state lies 6.9 meV per Gd higher.", "Band gap (revPBE+D3): none, so it is a metal. The density of states at the Fermi level, averaged over about 0.1 eV, is 0.46 per eV per atom. Its spin polarisation is 10%, in favour of the majority spin."]}, "run_times": {"this_calculation": ["revPBE+D3 single point, 9 runs (spin-polarised): from 8 s (6 atoms, 5×5×5 k-mesh) to 51 s (12 atoms, 216 k-points, light settings) on 4 vCPUs (AMD EPYC), summing to 3.5 min.", "revPBE+D3 single point (12 atoms, 512 k-points, spin-polarised): 14 s on 16 vCPUs (AMD EPYC).", "revPBE+D3 relaxation (6 atoms, 7×7×7 k-mesh, spin-polarised, 5 steps): 16 s on 4 vCPUs (AMD EPYC).", "revPBE+D3 single point with band energies (6 atoms, 1,024 k-points, bands at 83 k-points, spin-polarised): 22 s on 4 vCPUs (AMD EPYC).", "s-dftd3, D3 dispersion energies at several volumes (6 atoms): 1 s on 4 vCPUs (AMD EPYC).", "Together these used 20 vCPU-minutes."]}}